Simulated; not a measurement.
{"formula": "Cs3Na2Cl5", "space_group": "Immm", "property": "orbital make-up of the electronic states", "method": {"name": "r²SCAN+rVV10, with Löwdin's projections of the states", "program": "our DFT code", "known_error": "In our tests on 61 crystals, our DFT code and VASP agreed within 0.05 eV on a centre and 1 point on a share nine times in ten, but another choice of orbitals often changes a share by 10 to 60% of itself, and typically moves a centre by 0.1 eV, or by 0.3 for an early metal's d and 0.7 for a metal's p."}, "notes": ["Our DFT code projects the states on free atoms' orbitals, made orthogonal by Löwdin's method, and our own script averages over energy, so counts and shares are approximate.", "A shell's centre is the mean energy of the middle 80% of its filled states, over all its element's atoms, and its marks are the means around their 10% and 90% points. Its count includes its share of the bonds, so a formally empty shell has one too.", "Energies are from the valence-band top, and states are counted down to −17 eV. A shell may have gaps between its marks, so its centre is a mean and needn't be a level. Weight in a distant band can pull a mark far out, and the centre too.", "The shares of the highest filled and the lowest empty state are means over any states that are degenerate with them. Those within 0.3 eV can differ, since a flatter band nearby can outweigh that state.", "The empty d shell of Cs isn't projected on, so the other atoms' shares take in part of that weight.", "These states are calculated without spin–orbit coupling, which would split Cs 5p.", "The remaining notes are on the crystal's structure and ground state.", "The gap of a halide in r²SCAN+rVV10 is typically 25 to 35% too narrow, by our tests."], "caution": "Some of these results are doubtful; see the notes after them.", "values": {"filled_shells": {"Cs 5p": {"electrons_per_atom": 6.0, "centre_eV": -6.13, "lower_mark_eV": -6.5, "upper_mark_eV": -5.8}, "Cl 3p": {"electrons_per_atom": 5.8, "centre_eV": -0.72, "lower_mark_eV": -1.5, "upper_mark_eV": -0.2}}, "shares_within_0.3_eV_of_the_valence_band_top_percent": {"Cl 3p": 97, "the rest": 3}, "shares_within_0.3_eV_of_the_conduction_band_bottom_percent": {"Cl 3p": 3, "the rest": 97}, "shares_of_the_highest_filled_state_percent": {"Cl 3p": 97, "the rest": 3}, "shares_of_the_lowest_empty_state_percent": {"Cl 3p": 1, "the rest": 99}}, "structure": {"cell": {"a": 4.23, "b": 5.622, "c": 25.866}, "sites": [["Cs", "2a", 0, 0, 0], ["Cs", "4j", 0.5, 0, 0.3874], ["Na", "4j", 0.5, 0, 0.2152], ["Cl", "2c", 0.5, 0.5, 0], ["Cl", "4i", 0, 0, 0.2798], ["Cl", "4j", 0.5, 0, 0.1114]], "relaxed_in": "r²SCAN+rVV10", "starting_structure": "a calculated one, made by putting other elements into a structure from the Materials Project or the Crystallography Open Database and relaxing it with the learned potential PET-OMat"}, "ground_state": {"method": "r²SCAN+rVV10", "program": "our DFT code", "energy_above_hull_meV_per_atom": 24, "magnetic_order": "none"}, "notes_on_the_results": {"notes": ["The highest energy at which Cs 5p holds most of the states is −5.68 eV, and the next band begins 3.75 eV above that.", "The rest of the states lies in shells that aren't named, such as most elements' outer s, or in no orbital, as between the atoms. At the conduction-band bottom it is so large that the named shells are a poor description. Most metals' empty p shells aren't projected on, so their neighbours' counts and shares take in part of that weight."]}, "run_times": {"this_property": ["Our DFT code, r²SCAN+rVV10 single point with density of states (10 atoms, 6×6×6 k-mesh, 13×13×13 k-mesh for the density of states): 57 s on 16 vCPUs (Intel Xeon)."]}}